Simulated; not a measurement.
{"material": "amorphous SiO₂/largely crystalline HfO₂ with an oxide layer of 50% Mg and 50% Th", "family": "dipole layers between amorphous silica and largely crystalline hafnia", "design": {"dopant": "Th", "codopant": "Mg", "share": 50}, "added_cations_1e14_per_cm2": {"Mg": 3.63, "Th": 3.63}, "method": "Learned potentials made this structure. NEP89 quenched the two films, and PET-MAD relaxed them, and then, with every mass set to 25 u, melted the middle of the stack at 5000 K, held it at 3200 K for 4.5 ps, cooled it to 1400 K in 9 ps and then to 100 K, and relaxed it. r²SCAN at 500 eV (PAW, Γ point, dipole correction) then relaxed it for up to 12 steps, towards 0.12 eV/Å. Atoms tagged 0 stayed where the potentials put them, and those tagged 2 moved as one body. The undoped stacks' and crystalline oxides' values were calculated beforehand in the DFT code, with the same PAW files. A threshold shift is the vacuum step of a blank, which is the same stack with a layer of HfO₂, less this stack's.", "check_against_measurements": "This method missed its check: for six elements, differences between mean shifts were 0.32 V off, where 0.25 was allowed and predicting no change gives 0.44. That supports a large change's direction, and not its size. The other quantities are unchecked. No measured shift was compared for Th.", "limits": "There is no silicon channel, gate metal or fixed charge, and the layer was put at the interface by hand. The potentials have no explicit long-range electrostatics. PET-MAD's energies favour large dipoles more than r²SCAN's do, so it probably exaggerates differences between layers. The slab's free faces can set its gap. The melt's height is fixed by an assumed volume for each oxide, which the added thickness mostly repeats.", "note": "This is one small glass. Its step scatters from glass to glass by 0.6 to 1.2 V, depending on the layer, so only the mean of many is a prediction. A state's shares are as the DFT code divides it among the atoms, and another division would give other shares.", "zero_of_the_shifts": "The blank only adds HfO₂ to HfO₂, which should shift nothing, yet its vacuum step lies 0.26 ± 0.05 V from that of the stack with no layer, for an unknown cause. So the zero of these shifts is unsure by about that much, and those from the blank were mostly more negative than the measured ones.", "threshold_shift_of_all_cells_V": {"mean": -0.279, "standard_error": 0.066, "cells": 128, "mean_from_the_stack_with_no_layer": -0.014}, "r2SCAN": {"vacuum_step_hafnia_less_silica_eV": -0.997, "slab_gap_eV": 4.22, "highest_filled_state_shares": {"Si": 0.03, "O": 0.95, "Hf": 0.01, "Mg": 0.01, "Th": 0.0}, "lowest_empty_state_shares": {"Si": 0.04, "O": 0.39, "Hf": 0.02, "Mg": 0.02, "Th": 0.52}, "threshold_shift_V": -0.844, "largest_force_left_eV_per_angstrom": 1.707, "dopants": {"Mg": {"effective_coordination_number": 4.43, "oxygen_bond_angstrom": 2.046, "share_of_its_oxygens_on_Si": 0.61, "share_of_its_oxygens_on_Hf": 0.44}, "Th": {"effective_coordination_number": 5.74, "oxygen_bond_angstrom": 2.341, "share_of_its_oxygens_on_Si": 0.73, "share_of_its_oxygens_on_Hf": 0.41}}, "Si_O_Si_bridges": 38, "oxygens_on_one_Si": 20, "O_O_bonds": 0}, "structure_from_the_learned_potentials": {"cell_angstrom": [10.5, 10.5, 29.0], "elements": "Si O O O O Si Si O O O Si O Si O O Si Si O Si Si O O O O O O O Si O O Si O O O O O O O Si O Si Si O O Si O Si O O O O Si O O O O Si O O O Si O O Si O O Si O O Si Si Si O O O O Hf O O Hf Hf O O O O O Hf O O O O O Hf O O O Hf O O O O O O Hf O O Hf Hf Hf O O O O O Hf O O Hf Hf Hf O O Hf O O Hf O O O O Hf Hf O O Hf O Hf O Hf Hf O Hf Hf O O O O O O O O Mg O O Mg Mg Th Th O Th O Th Mg O", "tags": "11111010010010001101010101001101001111001001101010010010000111100101101111211121121112111212112221221111212212122111111222222121212211222212222211111111111111111111", "positions_angstrom": [[9.051, 4.871, 11.606], [7.25, 1.069, 13.812], [0.998, 8.226, 11.578], [8.932, 8.108, 12.82], [9.449, 6.406, 14.565], [1.683, 9.349, 5.983], [9.07, 7.129, 9.566], [3.358, 4.165, 8.578], [4.925, 0.256, 5.74], [8.642, 8.58, 10.14], [9.61, 0.079, 6.167], [5.833, 0.377, 8.207], [4.979, 2.553, 10.813], [0.012, 7.313, 8.859], [5.95, 8.423, 5.411], [5.747, 9.278, 8.477], [7.821, 2.673, 9.969], [1.668, 2.956, 12.116], [7.364, 8.308, 6.255], [5.606, 3.002, 15.705], [2.105, 6.207, 7.826], [7.126, 5.521, 16.4], [8.967, 1.576, 5.989], [9.848, 2.595, 13.957], [4.511, 8.769, 7.532], [5.509, 8.608, 9.916], [7.072, 8.589, 7.838], [4.584, 9.181, 5.937], [7.171, 9.76, 11.913], [5.403, 1.273, 11.814], [1.116, 0.447, 8.288], [4.475, 3.63, 11.902], [8.209, 4.13, 6.679], [3.106, 8.949, 5.26], [0.007, 4.951, 12.361], [3.174, 9.184, 10.639], [4.886, 3.942, 16.765], [6.245, 3.14, 9.961], [8.014, 2.541, 6.911], [8.266, 6.064, 8.58], [8.711, 9.257, 11.639], [0.682, 6.831, 7.454], [0.907, 7.991, 6.376], [9.747, 10.424, 11.852], [6.957, 0.813, 12.265], [1.533, 2.036, 8.273], [0.314, 2.192, 15.209], [8.243, 2.182, 8.483], [1.657, 4.993, 10.311], [2.145, 10.183, 7.295], [6.48, 2.259, 6.503], [1.656, 9.595, 11.129], [10.131, 0.107, 7.724], [10.202, 5.732, 6.798], [8.94, 3.762, 10.429], [7.892, 6.78, 6.086], [8.597, 5.654, 7.03], [3.987, 2.076, 7.313], [8.492, 9.428, 5.847], [9.038, 6.306, 10.934], [1.584, 4.566, 11.911], [3.74, 6.568, 9.803], [7.882, 1.65, 11.208], [5.31, 1.259, 6.944], [0.48, 10.253, 5.289], [3.742, 2.013, 9.907], [3.064, 2.584, 8.511], [1.132, 10.426, 9.805], [4.49, 7.443, 12.127], [2.675, 5.5, 9.146], [4.179, 7.938, 10.606], [8.412, 7.651, 14.316], [0.123, 7.6, 19.759], [3.087, 10.233, 14.898], [1.932, 9.213, 21.927], [5.15, 3.305, 19.147], [5.589, 7.14, 16.1], [5.4, 6.167, 18.005], [8.931, 9.213, 21.925], [9.826, 9.005, 18.542], [1.892, 6.67, 19.612], [3.683, 8.887, 23.739], [3.429, 7.974, 19.627], [2.258, 2.819, 18.429], [2.349, 0.075, 17.516], [1.928, 1.24, 21.725], [0.468, 3.953, 18.278], [0.266, 5.121, 20.08], [8.266, 7.779, 18.631], [5.431, 3.962, 21.925], [6.907, 7.022, 14.269], [8.932, 3.965, 21.929], [5.014, 6.888, 19.759], [0.543, 8.491, 17.166], [3.681, 1.194, 23.679], [0.18, 6.446, 23.69], [3.683, 10.326, 22.209], [7.172, 0.142, 20.156], [7.182, 6.445, 23.685], [1.933, 3.965, 21.924], [10.344, 3.255, 16.376], [3.977, 8.203, 16.804], [3.729, 0.54, 19.99], [5.591, 1.413, 19.56], [0.184, 3.635, 23.738], [7.068, 5.45, 19.992], [5.431, 7.741, 23.315], [0.181, 10.328, 22.21], [6.697, 4.299, 18.131], [7.18, 3.635, 23.74], [0.162, 10.374, 19.938], [0.181, 8.889, 23.738], [8.929, 1.241, 21.728], [3.684, 5.43, 20.076], [1.287, 9.512, 15.678], [5.993, 3.855, 14.36], [1.883, 2.354, 14.869], [8.841, 1.305, 19.62], [8.957, 6.207, 19.597], [8.931, 7.741, 23.316], [8.933, 6.492, 21.731], [3.683, 6.445, 23.687], [5.431, 2.49, 23.315], [5.429, 1.24, 21.729], [0.181, 1.195, 23.682], [1.924, 1.056, 19.262], [7.18, 8.886, 23.74], [2.482, 5.548, 12.812], [5.429, 6.488, 21.732], [5.634, 0.573, 17.743], [8.932, 2.49, 23.314], [1.931, 7.742, 23.319], [4.423, 6.387, 14.689], [0.042, 2.345, 19.385], [0.182, 5.08, 22.216], [5.432, 9.212, 21.923], [3.682, 5.079, 22.214], [7.182, 1.194, 23.686], [4.218, 10.134, 16.617], [7.182, 5.077, 22.213], [1.93, 6.492, 21.734], [1.932, 2.49, 23.311], [7.183, 10.328, 22.212], [3.681, 3.636, 23.739], [1.874, 0.268, 12.305], [8.988, 4.774, 18.162], [1.389, 8.071, 14.366], [8.843, 0.208, 17.896], [7.13, 2.775, 16.381], [4.877, 1.607, 15.304], [6.024, 9.193, 15.836], [3.613, 4.22, 18.264], [7.493, 2.612, 19.142], [8.642, 8.873, 15.327], [2.996, 7.294, 13.61], [0.137, 1.544, 12.312], [3.288, 1.582, 13.439], [8.457, 4.42, 15.024], [1.895, 5.427, 18.044], [7.595, 0.259, 15.917], [0.016, 0.603, 15.503], [5.448, 5.492, 12.916], [0.254, 7.153, 12.999], [7.85, 4.742, 12.678]]}, "structure_after_r2SCAN": {"cell_angstrom": [10.5, 10.5, 29.0], "elements": "Si O O O O Si Si O O O Si O Si O O Si Si O Si Si O O O O O O O Si O O Si O O O O O O O Si O Si Si O O Si O Si O O O O Si O O O O Si O O O Si O O Si O O Si O O Si Si Si O O O O Hf O O Hf Hf O O O O O Hf O O O O O Hf O O O Hf O O O O O O Hf O O Hf Hf Hf O O O O O Hf O O Hf Hf Hf O O Hf O O Hf O O O O Hf Hf O O Hf O Hf O Hf Hf O Hf Hf O O O O O O O O Mg O O Mg Mg Th Th O Th O Th Mg O", "tags": "11111010010010001101010101001101001111001001101010010010000111100101101111211121121112111212112221221111212212122111111222222121212211222212222211111111111111111111", "positions_angstrom": [[9.134, 4.751, 11.621], [7.289, 1.165, 13.67], [0.919, 8.037, 11.43], [8.752, 7.991, 12.837], [9.278, 6.215, 14.536], [1.683, 9.349, 5.983], [9.092, 7.062, 9.593], [3.358, 4.165, 8.578], [4.925, 0.256, 5.74], [8.508, 8.444, 10.185], [9.61, 0.079, 6.167], [5.833, 0.377, 8.207], [4.975, 2.568, 10.762], [0.012, 7.313, 8.859], [5.95, 8.423, 5.411], [5.747, 9.278, 8.477], [7.834, 2.643, 9.956], [1.719, 2.846, 12.074], [7.364, 8.308, 6.255], [5.405, 2.814, 15.369], [2.105, 6.207, 7.826], [6.807, 5.266, 16.286], [8.967, 1.576, 5.989], [9.784, 2.478, 13.62], [4.511, 8.769, 7.532], [5.463, 8.629, 9.921], [7.072, 8.589, 7.838], [4.584, 9.181, 5.937], [7.048, 9.702, 11.951], [5.383, 1.282, 11.746], [1.116, 0.447, 8.288], [4.423, 3.687, 11.745], [8.209, 4.13, 6.679], [3.106, 8.949, 5.26], [0.101, 4.872, 12.385], [3.029, 9.129, 10.416], [4.454, 3.501, 16.418], [6.274, 3.145, 9.947], [8.014, 2.541, 6.911], [8.266, 6.064, 8.58], [8.568, 9.149, 11.663], [0.682, 6.831, 7.454], [0.907, 7.991, 6.376], [9.66, 10.26, 11.844], [6.925, 0.794, 12.174], [1.533, 2.036, 8.273], [0.022, 1.9, 14.935], [8.243, 2.182, 8.483], [1.686, 4.969, 10.327], [2.145, 10.183, 7.295], [6.48, 2.259, 6.503], [1.521, 9.435, 11.01], [10.131, 0.107, 7.724], [10.202, 5.732, 6.798], [9.04, 3.627, 10.453], [7.892, 6.78, 6.086], [8.597, 5.654, 7.03], [3.987, 2.076, 7.313], [8.492, 9.428, 5.847], [9.199, 6.194, 10.934], [1.668, 4.466, 11.912], [3.772, 6.531, 9.809], [7.872, 1.482, 11.048], [5.31, 1.259, 6.944], [0.48, 10.253, 5.289], [3.757, 1.969, 9.867], [3.064, 2.584, 8.511], [1.014, 10.443, 9.807], [4.305, 7.586, 12.138], [2.675, 5.5, 9.146], [4.109, 7.958, 10.565], [8.229, 7.436, 14.303], [-0.429, 7.309, 19.34], [3.01, 9.722, 14.894], [1.45, 8.913, 21.573], [4.684, 3.01, 18.89], [5.553, 6.88, 16.17], [4.834, 5.535, 17.787], [8.449, 8.913, 21.571], [9.332, 8.67, 18.057], [1.353, 6.349, 19.3], [3.201, 8.587, 23.385], [2.759, 7.713, 19.48], [1.869, 2.508, 18.176], [1.969, -0.263, 17.279], [1.446, 0.94, 21.371], [0.1, 3.641, 17.998], [-0.193, 4.824, 19.755], [7.759, 7.409, 18.14], [4.95, 3.661, 21.571], [6.737, 6.792, 14.206], [8.45, 3.665, 21.574], [4.438, 6.743, 19.318], [0.229, 8.278, 16.823], [3.199, 0.894, 23.325], [-0.302, 6.146, 23.336], [3.201, 10.026, 21.855], [6.712, -0.178, 19.81], [6.7, 6.145, 23.331], [1.451, 3.664, 21.57], [10.074, 2.976, 16.089], [4.531, 7.996, 17.728], [3.31, 0.197, 19.622], [5.16, 1.165, 19.3], [-0.298, 3.335, 23.384], [6.688, 5.088, 19.672], [4.949, 7.44, 22.961], [-0.301, 10.028, 21.856], [6.252, 3.946, 17.916], [6.698, 3.335, 23.386], [-0.339, 10.033, 19.554], [-0.301, 8.588, 23.384], [8.447, 0.941, 21.374], [3.159, 5.182, 19.736], [0.988, 9.461, 15.463], [5.854, 3.805, 14.159], [1.633, 1.758, 14.789], [8.415, 0.979, 19.303], [8.494, 5.894, 19.212], [8.449, 7.441, 22.962], [8.451, 6.192, 21.377], [3.201, 6.144, 23.333], [4.949, 2.189, 22.961], [4.947, 0.94, 21.375], [-0.301, 0.894, 23.328], [1.461, 0.767, 19.009], [6.698, 8.586, 23.386], [2.631, 5.429, 12.805], [4.947, 6.188, 21.378], [5.278, 0.492, 17.39], [8.45, 2.189, 22.96], [1.449, 7.442, 22.965], [4.203, 6.455, 14.811], [-0.386, 2.034, 19.104], [-0.3, 4.78, 21.862], [4.951, 8.911, 21.569], [3.2, 4.778, 21.86], [6.7, 0.894, 23.332], [3.958, 9.698, 16.763], [6.7, 4.777, 21.859], [1.448, 6.192, 21.38], [1.45, 2.19, 22.957], [6.701, 10.028, 21.858], [3.199, 3.336, 23.385], [1.724, 0.02, 12.253], [8.641, 4.442, 17.805], [1.091, 7.974, 14.202], [8.371, -0.069, 17.58], [6.861, 2.568, 16.156], [4.849, 1.4, 14.809], [5.556, 8.975, 15.607], [3.231, 3.996, 17.944], [7.045, 2.308, 18.94], [8.274, 8.592, 15.411], [2.834, 7.391, 13.635], [0.069, 1.44, 12.066], [3.162, 1.243, 13.334], [8.264, 4.213, 14.9], [1.448, 5.136, 17.691], [7.149, 0.069, 15.654], [-0.486, 0.377, 15.264], [5.138, 5.523, 12.908], [0.06, 7.024, 12.853], [7.879, 4.63, 12.606]]}, "run_times": ["melt and quench of 2 cells with the learned potential PET-MAD, 64 runs (164 atoms): 2,047 to 6,307 s each on 4 vCPUs (AMD EPYC, Intel Xeon).", "r²SCAN relaxation, 128 runs (164 atoms): 174 to 1,179 s each on 16 vCPUs (AMD EPYC, Intel Xeon).", "HSE06 single point, 4 runs (164 atoms): 700 to 747 s each on 16 vCPUs (AMD EPYC)."]}